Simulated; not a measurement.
{"formula": "Sr2MnN3", "space_group": "Cmce", "property": "refractive index and optical absorption", "method": {"name": "r²SCAN by independent particles, moved to HSE06's gap, without excitons, local fields, phonons or spin–orbit coupling", "program": "dft", "known_error": "We have no test on magnets, and in our tests on 54 other crystals with direct gaps over 1.2 eV, it missed the refractive index measured below the gap by 3% on average."}, "notes": ["HSE06 can hold up moments and open a false gap in a compound that is really a metal, as many with one d electron or a mixed valence are.", "The onsets share the error of HSE06's gap. In our tests on 44 magnetic insulators of 3d metals, HSE06 missed the measured gap, mostly an edge of absorption, by 0.7 eV on average, and was usually too wide.", "Coordinates of k are in the reciprocal axes of the conventional cell.", "The remaining notes are on the crystal's structure and ground state.", "r²SCAN can choose the wrong magnetic order, or give one to a crystal that really has none."], "caution": "Some of these results are doubtful; see the notes after them.", "values": {"refractive_index_at_long_wavelengths": 2.73, "electronic_permittivity": 7.46, "refractive_index_at_589_nm": 3.13, "refractive_index_at_589_nm_by_polarisation": {"along a": 3.58, "along b": 2.75, "along c": 3.14}, "birefringence_at_long_wavelengths": 0.118, "birefringence_at_589_nm": 0.824, "abbe_number": null, "onset_of_direct_absorption_at_1_per_μm_eV": 1.68, "onset_above_band_gap_eV": 0.04, "onset_of_direct_absorption_at_10_per_μm_eV": 1.9, "direct_absorption_at_589_nm_per_μm": 16, "efficiency_of_an_ideal_solar_cell_0.5_μm_thick_by_direct_absorption_percent": 28.5}, "structure": {"cell": {"a": 5.578, "b": 10.903, "c": 12.208}, "sites": [["Sr", "8f", 0, 0.0569, 0.1448], ["Sr", "8f", 0, 0.1402, 0.5777], ["Mn", "8f", 0, 0.2457, 0.3355], ["N", "8e", 0.25, 0.281, 0.25], ["N", "8f", 0, 0.089, 0.366], ["N", "8f", 0, 0.1606, 0.9507]], "relaxed_in": "r²SCAN", "starting_structure": "a guess, made by putting other elements into another crystal's structure, and relaxing or resizing it with learned potentials"}, "ground_state": {"method": "r²SCAN", "program": "dft", "energy_above_hull_meV_per_atom": 8, "magnetic_order": "antiferromagnetic"}, "notes_on_the_results": {"notes": ["Every transition is moved up by 1.14 eV, which makes the least direct gap 1.65 eV, as in HSE06. That is also its band gap.", "The transition across r²SCAN's least direct gap, at the zone-boundary point k = (0, 1, 0), is weak: its Kane energy 2|p|²/m is 0.07 eV, as a mean over polarisations (0.00 along a, 0.17 along b and 0.04 along c). That is summed over the 2 transitions within about 0.03 eV of the lowest. The first transition at that point whose mean Kane energy is 1 eV or more lies 1.81 eV higher.", "Some polarisation reaches 1 per μm at 1.65 eV, and at 1.76 eV all of them do, a spread of 0.11 eV. By axis, it is first reached at 1.76 eV along a, 1.65 eV along b and 1.70 eV along c.", "Up to 9 eV, the mean ε₂, smoothed by 0.1 eV, has 5 peaks, of which the lowest in energy and the most prominent are 4.8 at 2.8 eV, 7.4 at 3.9 eV, 5.7 at 5.4 eV and 7.3 at 7.5 eV.", "Light of 589 nm lies above the direct gap, so the index there is the real part of a complex one, which we haven't tested and which can change fast with the wavelength. The mean index doesn't rise from 656 nm to 486, where it is 3.32 and 2.89, so it has no Abbe number.", "Sunlight (AM1.5G) offers 24.2 mA/cm² above the band gap of 1.65 eV, of which a film 500 nm thick on a mirror, with no reflection at its front, absorbs 23.0. With only the radiative loss of a perfect absorber with that gap, a film's efficiency would be 28.5%. That is as uncertain as the absorption near the edge.", "The shift exceeds the gap that it corrects, so the strength of the absorption near the edge is uncertain. Where that absorption is strong, the index is uncertain too, even at long wavelengths. In a magnet one shift for all transitions is crude, and those within an ion's own shell, which colour many such crystals, are missing.", "The remaining notes are on the crystal's structure and ground state.", "The crystal's relaxation began in space group C2/c with 24 atoms in the primitive cell, and ended within 0.03 Å of the higher symmetry of space group Cmce.", "The crystal lies 8 meV per atom above another structure of this formula, one built by analogy with a form of Sr₂CrN₃, in space group P-1.", "Without a U, the gap in r²SCAN of a compound with moments on an open d shell can be several times too narrow."]}, "run_times": {"this_property": ["HSE06 single point with band energies (24 atoms, 24 k-points, bands at 3 k-points, spin-polarised): 69 s on 16 vCPUs (AMD EPYC).", "r²SCAN single point with independent-particle optics (24 atoms, 147 k-points, 237 bands, k·p interpolation between the k-points, spin-polarised): 2.5 min on 16 vCPUs (AMD EPYC).", "r²SCAN single point with independent-particle optics (24 atoms, 147 k-points, 1 k-point for the optics, 92 empty bands, spin-polarised): 90 s on 16 vCPUs (AMD EPYC).", "Together these used 83 vCPU-minutes."]}}